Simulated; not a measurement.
{"formula": "Cu2CdSiTe2S2", "space_group": "C2", "property": "surface energy and band edges", "of": {"face": "(1 1 0)", "terminations": ["half a plane of Cd, with Te at 0.87 Å beneath it as cut", "half a plane of Cd, with S at 0.60 Å beneath it as cut"]}, "method": {"name": "r²SCAN on a slab, with HSE06 for the band edges that are marked so", "program": "dft", "known_error": "In our tests on ten faces, ionisation energies were on average 0.4 eV off in HSE06 and 0.8 in r²SCAN, and up to 1.1 and 1.7 too low (MgO), and seven faces' affinities 0.3 and 0.4 eV off on average, and up to 0.9 and 1.2; the surface energy is untested."}, "notes": ["The band edges are the crystal's own, and leave out the face's states in the gap, which either side may hold.", "The cut leaves half of one plane on each side, and a face that ends in a whole plane can have very different values.", "The cut breaks 2.8 Cd–S (2.59 Å), 2.8 Cd–Te (2.81 Å), 2.8 Cu–S (2.30 Å) and 2.8 Cu–Te (2.59 Å) bonds per nm², for the two new faces together.", "The slab's two sides differ, so its energy and stress are their means, and any pair of numbers is in the order of the terminations.", "The slab is bare and stoichiometric. A learned potential (PET-OMat) chose its cut and starting positions, from which r²SCAN relaxed it, with its middle held. A reconstruction may have been missed.", "The values leave out spin–orbit coupling.", "The remaining notes are on the crystal's structure and ground state.", "r²SCAN puts Cu's and Ag's filled d levels too high, so such a compound's gap is typically 0.6 to 1.1 eV too narrow, and can close."], "caution": "Some of these results are doubtful; see the notes after them.", "structure": {"cell": {"a": 12.281, "b": 5.805, "c": 5.792, "beta": 115.89}, "sites": [["Cu", "4c", 0.25, 0, 0.3014], ["Cd", "2a", 0, 0.4802, 0], ["Si", "2b", 0, 0.0436, 0.5], ["Te", "4c", 0.1387, 0.7884, 0.8628], ["S", "4c", 0.126, 0.2372, 0.4034]], "relaxed_in": "r²SCAN", "starting_structure": "a calculated one from the Open Quantum Materials Database", "slab": {"atoms": 64, "thickness_A": 20.6, "surface_cell": {"a": 6.97, "b": 10.52, "gamma": 80.1}}}, "values": {"mean_surface_energy_J_per_m2": 0.42, "ionisation_energy_eV": [4.67, 5.1], "electron_affinity_eV": [3.68, 4.12], "ionisation_energy_hse06_eV": [5.08, 5.61], "electron_affinity_hse06_eV": [3.46, 3.99], "empty_surface_states_below_conduction_bottom_eV": 0.21, "mean_tensile_surface_stress_averaged_over_directions_N_per_m": 0.1, "outer_atoms_move_out_from_slab_middle_A": [{"Cd": -1.19}, {"Cd": -1.43}]}, "ground_state": {"method": "r²SCAN", "program": "dft", "energy_above_hull_meV_per_atom": 58, "magnetic_order": "none"}, "notes_on_the_results": {"notes": ["Relaxing moves Cd atoms by up to 1.9 Å, so the values are of a face that has rearranged, and may no longer end as it was cut.", "Another cut of this face gives 0.5 J/m², as the mean of its two sides."]}, "run_times": {"this_property": ["The learned potential PET-OMat, first guess at the structure, which DFT may not use (8 atoms): 11 s on 4 vCPUs (Intel Xeon).", "The learned potential PET-OMat, screening and relaxations of candidate slabs, 3 runs (at most 128 atoms): from 83 s (1 face) to 4.1 min (15 faces) on 16 vCPUs (AMD EPYC), summing to 7.4 min.", "r²SCAN relaxation in a fixed cell, 8 runs (cell with vacuum): from 25 s (24 atoms, 16 k-points, 6 steps) to 2.6 min (64 atoms, 12 k-points, 8 steps) on 16 vCPUs (AMD EPYC), summing to 10 min.", "r²SCAN single point, 3 runs: from 27 s (24 atoms, 9 k-points, cell with vacuum) to 54 s (24 atoms, 25 k-points, cell with vacuum) on 4 vCPUs, summing to 1.9 min.", "r²SCAN single point, 19 runs: from 14 s (16 atoms, 105 k-points) to 4.5 min (64 atoms, 50 k-points, cell with vacuum) on 16 vCPUs, summing to 24 min.", "r²SCAN single point with band energies, 4 runs (cell with vacuum): from 54 s (32 atoms, 25 k-points, bands at 28 k-points) to 3.0 min (64 atoms, 15 k-points, bands at 22 k-points) on 16 vCPUs (AMD EPYC), summing to 9.5 min.", "r²SCAN single point with band energies, 2 runs (8 atoms, bands at 1 k-point): 10 s (75 k-points) and 17 s (5×5×5 k-mesh) on 4 vCPUs (AMD EPYC).", "HSE06 single point with band energies (8 atoms, 75 k-points, bands at 2 k-points): 38 s on 16 vCPUs (AMD EPYC).", "HSE06 single point, 4 runs (cell with vacuum): from 51 s (24 atoms, 9 k-points) to 3.7 min (48 atoms, 6 k-points) on 16 vCPUs (AMD EPYC), summing to 11 min.", "Together these used 17 vCPU-hours.", "These runs were for 4 cuts of its faces together."]}}